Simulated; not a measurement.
{"formula": "Y8NiAg2", "space_group": "Cm", "property": "relaxed structure and formation energy", "method": {"name": "r²SCAN", "program": "dft", "known_error": "On alloys and other crystals with few anions or none in our tests, it missed measured formation enthalpies by 0.05 eV per atom and volumes by 1.5% on average. Its competing phases and elements may have used any of our builds. Put on one zero, their energies agreed within 0.13 meV per atom in nine of ten, but about one magnetic run in fifty ended in another state."}, "notes": ["A learned potential took the relaxation's first steps, and DFT finished it. No distortion of lower symmetry was looked for, except any that an order of spins or orbitals brings, so the crystal may be unstable against one.", "The hull is built from a list of measured and predicted phases of these elements, in the same method. Most of those were relaxed by a learned potential and then loosely by DFT, which in a few left the potential's cell as it was.", "In our tests the cohesive energies of 22 transition metals missed by 0.4 eV per atom on average, and a compound carries its elements' errors in proportion.", "The states at the Fermi level are averaged over about 0.1 eV.", "A label such as Y1 counts that element's sites, in the structure's order.", "The formation energy is relative to hcp Y (ferromagnetic in r²SCAN, unlike the real metal; the moments lower that metal by about 40 meV per Y atom), ferromagnetic fcc Ni and fcc Ag.", "Our list of phases has no other structure of this formula, so none was compared."], "caution": "Some of these results are doubtful; see the notes after them.", "structure": {"cell": {"a": 7.367, "b": 16.248, "c": 6.041, "beta": 121.69}, "sites": [["Y", "2a", 0, 0, 0], ["Y", "2a", 0.4642, 0, 0.6644], ["Y", "4b", 0.0075, 0.1153, 0.5177], ["Y", "4b", 0.2356, 0.3025, 0.8559], ["Y", "4b", 0.4673, 0.1129, 0.1786], ["Ni", "2a", 0.7434, 0, 0.1706], ["Ag", "4b", 0.241, 0.2225, 0.3558]], "relaxed_in": "r²SCAN", "before_relaxation": {"source": "a calculated one from the Alexandria database", "space_group": "Cm", "cell": {"a": 7.394, "b": 16.237, "c": 6.028, "beta": 121.43}, "sites": [["Y", "2a", 0, 0, 0], ["Y", "2a", 0.4628, 0, 0.6489], ["Y", "4b", 0.0015, 0.1142, 0.5126], ["Y", "4b", 0.2327, 0.3031, 0.8476], ["Y", "4b", 0.4567, 0.1122, 0.1606], ["Ni", "2a", 0.7347, 0, 0.1623], ["Ag", "4b", 0.2357, 0.223, 0.3492]]}}, "values": {"formation_energy_eV_per_atom": -0.105, "energy_above_hull_meV_per_atom": 92, "cohesive_energy_eV_per_atom": 4.05, "band_gap_eV": 0.0, "states_at_fermi_level_per_eV_per_atom": 0.87, "unenhanced_sommerfeld_coefficient_mJ_per_K2_per_mol_of_atoms": 2.04, "density_g_per_cm3": 5.32, "volume_Å3_per_atom": 27.96, "magnetic_order": "ferromagnetic", "kind_of_order_is_decided_in_this_method": false, "net_moment_μB_per_formula_unit": 1.21, "dimensions_of_bonding": 3, "is_polar": true, "nearest_neighbours_Å": {"Y–Ni": 2.58, "Y–Ag": 2.95}, "neighbours": {"Y1 and Y2": "1 Ni at 2.58 to 2.64 Å and 10 Y at 3.36 to 3.66 Å", "Y3 and Y5": "1 Ni at 2.72 to 2.76 Å, 2 Ag at 2.95 to 3.18 Å and 9 Y at 3.39 to 3.78 Å", "Y4": "4 Ag at 3.27 to 3.37 Å, 10 Y at 3.56 to 4.06 Å and 1 Ni at 3.71 Å", "Ni": "8 Y (6 at 2.58 to 2.76 and 2 at 3.71 Å)", "Ag": "8 Y at 2.95 to 3.37 Å"}, "shortest_distances_of_other_pairs_Å": {"Ag–Ag": 3.79}, "lowest_mixture_of_other_formulas": [{"formula": "Y4NiAg", "space_group": "F-43m", "share_of_atoms": 0.545, "formation_energy_eV_per_atom": -0.25, "structure_is_from": "Alexandria"}, {"formula": "Y2Ag", "space_group": "Pnma", "share_of_atoms": 0.273, "formation_energy_eV_per_atom": -0.221, "structure_is_by_analogy": true}, {"formula": "Y", "share_of_atoms": 0.182}], "energy_above_that_mixture_meV_per_atom": 92}, "notes_on_the_results": {"notes": ["The magnetic order is undecided, since the lowest states are too close to rank with confidence. DFT often gives a metal weak moments that the real one lacks, so this one's may not be real."]}, "run_times": {"relaxation_and_ground_state": ["The learned potential PET-OMat, first guess at the structure, which DFT may not use (11 atoms): 12 s on 4 vCPUs (AMD EPYC).", "r²SCAN single point, 2 runs (11 atoms): 42 s (160 k-points, light settings) and 2.3 min (36 k-points, spin-polarised) on 4 vCPUs (Intel Xeon).", "r²SCAN single point, 12 runs (11 atoms): from 39 s (325 k-points) to 4.8 min (160 k-points, spin-polarised, light settings) on 16 vCPUs (Intel Xeon), summing to 20 min.", "r²SCAN relaxation, 2 runs (11 atoms, 144 k-points): 66 s (6 steps) and 2.2 min (spin-polarised, 5 steps) on 16 vCPUs (Intel Xeon).", "r²SCAN single point with band energies (11 atoms, 325 k-points, bands at 230 k-points, spin-polarised): 3.1 min on 16 vCPUs (Intel Xeon).", "Together these used 7.4 vCPU-hours."]}}